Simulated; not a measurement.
{"formula": "BaAs2", "space_group": "Pc", "property": "infrared spectrum", "method": {"name": "r²SCAN+rVV10, from the harmonic vibrations at Γ and the Born charges, with the response to a field in r²SCAN", "program": "dft", "known_error": "In our tests of r²SCAN on 200 measured infrared and Raman lines of 41 crystals, half of the frequencies were within 1.6% and nine in ten within 7%, soft ones worst, but no intensity was compared with a measurement."}, "notes": ["By symmetry, the optical modes are 25A′ + 26A″, seen in both Raman and infrared spectra.", "Only a few kinds of bond are examined in naming a mode's motion, so it may also stretch others.", "The lines are at their harmonic, transverse frequencies. Stability away from Γ wasn't calculated. Intensities are areas, averaged over directions and for a mole of the formula as it's written. A relative one has the largest as 100. Brackets give the direction of the field that is absorbed. Only the main shares of the kinetic energy are given."], "caution": "The crystal's structure or ground state is in some doubt; see the notes after the results.", "values": {"infrared_active_lines": 51, "strongest_line_cm-1": 115, "its_intensity_km_per_mol": 72.5, "total_intensity_km_per_mol": 349, "highest_polar_longitudinal_frequency_cm-1": 246, "lines": [{"frequency_cm-1": 30, "symmetry": "A′ (⊥ b)", "relative_intensity": 1, "raman_active": true, "kinetic_energy": "As 77%, Ba 23%"}, {"frequency_cm-1": 35, "symmetry": "A′ (⊥ b)", "relative_intensity": 0, "raman_active": true, "kinetic_energy": "As 54%, Ba 46%"}, {"frequency_cm-1": 41, "symmetry": "A″ (∥ b)", "relative_intensity": 10, "raman_active": true, "kinetic_energy": "Ba 53%, As 47%"}, {"frequency_cm-1": 43, "symmetry": "A′ (⊥ b)", "relative_intensity": 2, "raman_active": true, "kinetic_energy": "Ba 63%, As 37%"}, {"frequency_cm-1": 50, "symmetry": "A″ (∥ b)", "relative_intensity": 1, "raman_active": true, "kinetic_energy": "Ba 83%, As 17%"}, {"frequency_cm-1": 52, "symmetry": "A″ (∥ b)", "relative_intensity": 0, "raman_active": true, "kinetic_energy": "Ba 69%, As 31%"}, {"frequency_cm-1": 53, "symmetry": "A′ (⊥ b)", "relative_intensity": 7, "raman_active": true, "kinetic_energy": "Ba 70%, As 30%"}, {"frequency_cm-1": 59, "symmetry": "A″ (∥ b)", "relative_intensity": 0, "raman_active": true, "kinetic_energy": "Ba 63%, As 37%"}, {"frequency_cm-1": 59, "symmetry": "A′ (⊥ b)", "relative_intensity": 5, "raman_active": true, "kinetic_energy": "Ba 57%, As 43%"}, {"frequency_cm-1": 63, "symmetry": "A′ (⊥ b)", "relative_intensity": 4, "raman_active": true, "kinetic_energy": "Ba 55%, As 45%"}, {"frequency_cm-1": 64, "symmetry": "A″ (∥ b)", "relative_intensity": 0, "raman_active": true, "kinetic_energy": "As 54%, Ba 46%"}, {"frequency_cm-1": 67, "symmetry": "A′ (⊥ b)", "relative_intensity": 6, "raman_active": true, "kinetic_energy": "As 58%, Ba 42%"}, {"frequency_cm-1": 68, "symmetry": "A″ (∥ b)", "relative_intensity": 0, "raman_active": true, "kinetic_energy": "As 56%, Ba 44%"}, {"frequency_cm-1": 73, "symmetry": "A″ (∥ b)", "relative_intensity": 8, "raman_active": true, "kinetic_energy": "Ba 65%, As 35%"}, {"frequency_cm-1": 75, "symmetry": "A″ (∥ b)", "relative_intensity": 2, "raman_active": true, "kinetic_energy": "Ba 53%, As 47%"}, {"frequency_cm-1": 79, "symmetry": "A′ (⊥ b)", "relative_intensity": 12, "raman_active": true, "kinetic_energy": "Ba 54%, As 46%"}, {"frequency_cm-1": 81, "symmetry": "A″ (∥ b)", "relative_intensity": 17, "raman_active": true, "kinetic_energy": "As 55%, Ba 45%"}, {"frequency_cm-1": 89, "symmetry": "A″ (∥ b)", "relative_intensity": 19, "raman_active": true, "kinetic_energy": "Ba 62%, As 38%"}, {"frequency_cm-1": 89, "symmetry": "A′ (⊥ b)", "relative_intensity": 11, "raman_active": true, "kinetic_energy": "As 54%, Ba 46%"}, {"frequency_cm-1": 90, "symmetry": "A″ (∥ b)", "relative_intensity": 0, "raman_active": true, "kinetic_energy": "As 87%"}, {"frequency_cm-1": 92, "symmetry": "A′ (⊥ b)", "relative_intensity": 4, "raman_active": true, "kinetic_energy": "Ba 58%, As 42%"}, {"frequency_cm-1": 95, "symmetry": "A″ (∥ b)", "relative_intensity": 8, "raman_active": true, "kinetic_energy": "As 64%, Ba 36%"}, {"frequency_cm-1": 97, "symmetry": "A′ (⊥ b)", "relative_intensity": 29, "raman_active": true, "kinetic_energy": "Ba 57%, As 43%"}, {"frequency_cm-1": 100, "symmetry": "A″ (∥ b)", "relative_intensity": 0, "raman_active": true, "kinetic_energy": "As 91%"}, {"frequency_cm-1": 103, "symmetry": "A′ (⊥ b)", "relative_intensity": 31, "raman_active": true, "kinetic_energy": "As 56%, Ba 44%"}, {"frequency_cm-1": 105, "symmetry": "A″ (∥ b)", "relative_intensity": 27, "raman_active": true, "kinetic_energy": "As 66%, Ba 34%"}, {"frequency_cm-1": 105, "symmetry": "A′ (⊥ b)", "relative_intensity": 43, "raman_active": true, "kinetic_energy": "Ba 50%, As 50%"}, {"frequency_cm-1": 109, "symmetry": "A″ (∥ b)", "relative_intensity": 21, "raman_active": true, "kinetic_energy": "As 59%, Ba 41%"}, {"frequency_cm-1": 115, "symmetry": "A′ (⊥ b)", "relative_intensity": 100, "raman_active": true, "kinetic_energy": "As 62%, Ba 38%"}, {"frequency_cm-1": 119, "symmetry": "A′ (⊥ b)", "relative_intensity": 25, "raman_active": true, "kinetic_energy": "As 83%, Ba 17%"}, {"frequency_cm-1": 119, "symmetry": "A″ (∥ b)", "relative_intensity": 0, "raman_active": true, "kinetic_energy": "As 76%, Ba 24%"}, {"frequency_cm-1": 123, "symmetry": "A′ (⊥ b)", "relative_intensity": 27, "raman_active": true, "kinetic_energy": "As 80%, Ba 20%"}, {"frequency_cm-1": 128, "symmetry": "A′ (⊥ b)", "relative_intensity": 0, "raman_active": true, "kinetic_energy": "As 84%, Ba 16%"}, {"frequency_cm-1": 131, "symmetry": "A″ (∥ b)", "relative_intensity": 0, "raman_active": true, "kinetic_energy": "As 76%, Ba 24%"}, {"frequency_cm-1": 132, "symmetry": "A″ (∥ b)", "relative_intensity": 0, "raman_active": true, "kinetic_energy": "As 63%, Ba 37%"}, {"frequency_cm-1": 140, "symmetry": "A′ (⊥ b)", "relative_intensity": 10, "raman_active": true, "kinetic_energy": "As 71%, Ba 29%"}, {"frequency_cm-1": 141, "symmetry": "A″ (∥ b)", "relative_intensity": 0, "raman_active": true, "kinetic_energy": "As 74%, Ba 26%"}, {"frequency_cm-1": 146, "symmetry": "A″ (∥ b)", "relative_intensity": 4, "raman_active": true, "kinetic_energy": "As 80%, Ba 20%"}, {"frequency_cm-1": 154, "symmetry": "A′ (⊥ b)", "relative_intensity": 7, "raman_active": true, "kinetic_energy": "As 84%, Ba 16%"}, {"frequency_cm-1": 191, "symmetry": "A′ (⊥ b)", "relative_intensity": 0, "raman_active": true, "kinetic_energy": "As 100%", "motion": "stretches As–As"}, {"frequency_cm-1": 195, "symmetry": "A″ (∥ b)", "relative_intensity": 0, "raman_active": true, "kinetic_energy": "As 98%", "motion": "stretches As–As"}, {"frequency_cm-1": 212, "symmetry": "A″ (∥ b)", "relative_intensity": 6, "raman_active": true, "kinetic_energy": "As 99%", "motion": "stretches As–As"}, {"frequency_cm-1": 216, "symmetry": "A′ (⊥ b)", "relative_intensity": 0, "raman_active": true, "kinetic_energy": "As 99%", "motion": "stretches As–As"}, {"frequency_cm-1": 224, "symmetry": "A′ (⊥ b)", "relative_intensity": 3, "raman_active": true, "kinetic_energy": "As 99%", "motion": "stretches As–As"}, {"frequency_cm-1": 227, "symmetry": "A″ (∥ b)", "relative_intensity": 0, "raman_active": true, "kinetic_energy": "As 99%", "motion": "stretches As–As"}, {"frequency_cm-1": 230, "symmetry": "A′ (⊥ b)", "relative_intensity": 3, "raman_active": true, "kinetic_energy": "As 99%", "motion": "stretches As–As"}, {"frequency_cm-1": 231, "symmetry": "A″ (∥ b)", "relative_intensity": 2, "raman_active": true, "kinetic_energy": "As 99%", "motion": "stretches As–As"}, {"frequency_cm-1": 237, "symmetry": "A″ (∥ b)", "relative_intensity": 5, "raman_active": true, "kinetic_energy": "As 99%", "motion": "stretches As–As"}, {"frequency_cm-1": 241, "symmetry": "A′ (⊥ b)", "relative_intensity": 2, "raman_active": true, "kinetic_energy": "As 99%", "motion": "stretches As–As"}, {"frequency_cm-1": 241, "symmetry": "A″ (∥ b)", "relative_intensity": 6, "raman_active": true, "kinetic_energy": "As 99%", "motion": "stretches As–As"}, {"frequency_cm-1": 246, "symmetry": "A′ (⊥ b)", "relative_intensity": 5, "raman_active": true, "kinetic_energy": "As 100%", "motion": "stretches As–As"}]}, "structure": {"cell": {"a": 6.58, "b": 12.606, "c": 8.099, "beta": 127.96}, "sites": [["Ba", "2a", 0, 0.0771, 0], ["Ba", "2a", 0.2791, 0.2741, 0.5697], ["Ba", "2a", 0.5516, 0.4163, 0.2027], ["As", "2a", 0.1051, 0.4885, 0.2394], ["As", "2a", 0.4305, 0.0777, 0.9055], ["As", "2a", 0.5727, 0.1083, 0.4622], ["As", "2a", 0.7189, 0.155, 0.2526], ["As", "2a", 0.8529, 0.3439, 1.0026], ["As", "2a", 0.898, 0.3467, 0.7138]], "relaxed_in": "r²SCAN+rVV10", "starting_structure": "a measured one from the Crystallography Open Database"}, "ground_state": {"method": "r²SCAN+rVV10", "program": "dft", "energy_above_hull_meV_per_atom": 0, "magnetic_order": "none"}, "notes_on_the_results": {"notes": ["The Born charges, as means over directions and each element's atoms, are 2.77 for Ba and −1.39 for As. A line's dipole needn't follow from the mean Born charges, since their principal values run from 1.94 to 3.24 for Ba and from −2.19 to −0.26 for As.", "The remaining notes are on the crystal's structure and ground state.", "At its size, the gap in r²SCAN+rVV10 is typically 20 to 40% too narrow, by our tests, and can be under half the real one."]}, "run_times": {"this_property": ["r²SCAN+rVV10 finite-difference Γ-point phonons with their ground state (18 atoms, 80 k-points): 16 min on 16 vCPUs (AMD EPYC).", "r²SCAN DFPT permittivity and Born charges with their ground state (18 atoms, 80 k-points, 196-point k-mesh for the density and further k-points of its own for the field's response): 9.9 min on 16 vCPUs (AMD EPYC).", "Together these used 6.9 vCPU-hours."]}}